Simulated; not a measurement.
{"material": "amorphous SiO₂/largely crystalline HfO₂ with an oxide layer of 75% Ta and 25% Gd", "family": "dipole layers between amorphous silica and largely crystalline hafnia", "design": {"dopant": "Gd", "codopant": "Ta", "share": 75}, "added_cations_1e14_per_cm2": {"Gd": 1.81, "Ta": 5.44}, "method": "Learned potentials made this structure. NEP89 quenched the two films, and PET-MAD relaxed them, and then, with every mass set to 25 u, melted the middle of the stack at 5000 K, held it at 3200 K for 4.5 ps, cooled it to 1400 K in 9 ps and then to 100 K, and relaxed it. r²SCAN in VASP at 420 eV (PAW, Γ point, dipole correction) then relaxed it for up to 12 steps, towards 0.12 eV/Å. Atoms tagged 0 stayed where the potentials put them, and those tagged 2 moved as one body. A threshold shift is the vacuum step of a blank, which is the same stack with a layer of HfO₂, less this stack's. The learned potential is poor for open 4f shells, so it melted Y in place of Gd, and only the DFT relaxation tells the two apart. There Gd is trivalent, with its 4f electrons held in the core, so their levels are left out of the gap. Our DFT code has no PAW file of Eu, Gd or Yb with 4f in the core, so VASP calculated these cells. The undoped ones are our DFT code's.", "check_against_measurements": "This method missed its check: for six elements, differences between mean shifts were 0.32 V off, where 0.25 was allowed and predicting no change gives 0.44. That supports a large change's direction, and not its size. The other quantities are unchecked. Measured with Gd alone, in other stacks: about −0.35 V from a cap of unknown dose, though +0.11 V without the gate's silicon overlayer (Caraveo-Frescas et al., Applied Physics Letters, 2012).", "limits": "There is no silicon channel, gate metal or fixed charge, and the layer was put at the interface by hand. The potentials have no explicit long-range electrostatics. PET-MAD's energies favour large dipoles more than r²SCAN's do, so it probably exaggerates differences between layers. The slab's free faces can set its gap. The melt's height is fixed by an assumed volume for each oxide, which the added thickness mostly repeats.", "note": "This is one small glass. Its step scatters from glass to glass by 0.6 to 1.2 V, depending on the layer, so only the mean of many is a prediction. A state's shares are of its weight inside VASP's PAW spheres, and another division would give other shares.", "zero_of_the_shifts": "The blank only adds HfO₂ to HfO₂, which should shift nothing, yet its vacuum step lies 0.26 ± 0.05 V from that of the stack with no layer, for an unknown cause. So the zero of these shifts is unsure by about that much, and those from the blank were mostly more negative than the measured ones. This layer's mean shift is negative from the blank and positive from the stack with no layer, so the calculation doesn't show which way it moves a threshold.", "threshold_shift_of_all_cells_V": {"mean": -0.2, "standard_error": 0.069, "cells": 125, "mean_from_the_stack_with_no_layer": 0.067}, "r2SCAN": {"vacuum_step_hafnia_less_silica_eV": -1.589, "slab_gap_eV": 3.819, "highest_filled_state_shares": {"O": 0.94, "Si": 0.0, "Hf": 0.06, "Ta": 0.0, "Gd": 0.0}, "lowest_empty_state_shares": {"O": 0.15, "Si": 0.0, "Hf": 0.12, "Ta": 0.73, "Gd": 0.01}, "threshold_shift_V": -0.797, "largest_force_left_eV_per_angstrom": 0.087, "dopants": {"Gd": {"effective_coordination_number": 5.54, "oxygen_bond_angstrom": 2.347, "share_of_its_oxygens_on_Si": 0.3, "share_of_its_oxygens_on_Hf": 0.4}, "Ta": {"effective_coordination_number": 4.76, "oxygen_bond_angstrom": 1.935, "share_of_its_oxygens_on_Si": 0.21, "share_of_its_oxygens_on_Hf": 0.75}}, "Si_O_Si_bridges": 42, "oxygens_on_one_Si": 12, "O_O_bonds": 0}, "structure_from_the_learned_potentials": {"cell_angstrom": [10.5, 10.5, 30.0], "elements": "O Si Si Si O O O Si O O O Si Si O Si O Si Si Si O Si O O Si O O O Si Si O O O O O Si O O Si O O Si O O O O Si O O Si O O O O Si O Si O O O Si Si O O Si O O O O O O O O Hf O O Hf O O O O Hf O O Hf Hf O Hf O O O Hf O Hf O O O O O Hf O Hf O O O Hf O O Hf O O Hf Hf O O Hf O O O O Hf Hf O O O O Hf O Hf O O Hf O O O Hf O O O Hf O Hf O O Hf Ta Ta Ta O Gd O O O O O O Ta Gd O O O O O Ta O O O O O Ta O", "tags": "11100011111001000110111001011001110001011000001100101011000001110010000121212211121221122211111221212111221211112122221122111122221211222222112111111111111111111111111111", "positions_angstrom": [[4.466, 2.779, 12.547], [3.377, 2.767, 11.365], [6.597, 7.118, 9.472], [1.159, 3.825, 6.265], [6.919, 7.622, 6.281], [6.469, 1.469, 6.502], [10.077, 3.989, 10.118], [9.39, 2.646, 10.752], [7.136, 9.641, 13.64], [7.843, 10.311, 11.218], [3.558, 6.427, 12.828], [8.874, 3.632, 6.59], [10.361, 4.846, 8.766], [5.577, 7.8, 10.508], [3.841, 4.795, 6.069], [1.033, 4.197, 7.852], [7.846, 0.888, 7.179], [7.215, 0.929, 10.253], [4.148, 0.024, 10.358], [4.77, 3.497, 5.67], [7.709, 6.381, 12.051], [9.919, 1.278, 10.068], [4.01, 9.438, 11.567], [8.081, 8.376, 7.164], [1.217, 0.791, 8.502], [8.379, 7.876, 12.078], [1.856, 8.238, 7.682], [1.424, 8.121, 14.563], [0.38, 0.053, 9.649], [8.982, 2.022, 6.884], [10.392, 9.069, 9.134], [8.596, 5.403, 12.962], [1.17, 9.21, 15.77], [5.579, 2.522, 17.012], [2.26, 1.358, 7.399], [3.602, 4.779, 7.668], [3.718, 9.927, 8.892], [8.237, 9.423, 12.497], [2.317, 4.683, 5.476], [7.769, 2.429, 10.686], [4.796, 2.588, 14.1], [7.567, 8.204, 8.724], [1.594, 2.268, 6.25], [10.159, 4.002, 5.639], [4.715, 6.122, 5.747], [6.066, 3.047, 6.553], [1.952, 3.198, 12.034], [5.616, 0.734, 10.263], [0.318, 7.854, 8.158], [0.245, 6.421, 8.931], [1.099, 10.17, 11.048], [8.157, 9.908, 6.623], [3.2, 1.281, 10.776], [4.162, 3.597, 8.61], [9.879, 2.638, 12.299], [0.826, 2.571, 13.02], [7.372, 3.883, 6.028], [3.384, 2.216, 8.211], [7.768, 0.681, 8.765], [3.17, 9.232, 7.516], [5.41, 7.195, 6.757], [3.893, 3.793, 10.195], [7.483, 6.09, 10.413], [0.76, 10.124, 12.61], [5.585, 6.609, 8.272], [2.811, 0.039, 6.622], [4.516, 4.038, 14.877], [9.612, 7.793, 7.037], [8.996, 4.578, 7.913], [4.389, 8.449, 6.825], [5.712, 3.369, 8.125], [0.653, 3.305, 14.454], [4.38, 0.311, 24.095], [7.028, 8.916, 20.912], [5.852, 0.312, 22.71], [2.802, 0.14, 20.145], [3.087, 9.068, 24.467], [8.372, 7.31, 22.516], [4.601, 0.707, 19.003], [7.716, 0.213, 19.156], [6.34, 9.047, 15.345], [8.376, 3.811, 22.517], [1.993, 8.719, 20.779], [4.38, 3.811, 24.098], [6.964, 5.564, 23.002], [1.995, 5.937, 20.821], [4.349, 6.17, 14.798], [5.847, 7.312, 22.708], [0.281, 2.061, 24.518], [0.28, 9.062, 24.52], [6.112, 0.227, 20.282], [7.081, 5.625, 20.892], [6.119, 4.137, 19.892], [8.936, 1.722, 15.746], [6.423, 2.215, 20.752], [3.127, 0.312, 22.509], [5.528, 9.06, 24.523], [4.125, 1.362, 14.889], [9.632, 3.811, 24.098], [2.575, 10.07, 17.96], [1.714, 5.566, 22.996], [2.779, 2.259, 16.968], [7.588, 4.165, 15.953], [0.935, 7.565, 17.804], [1.717, 2.063, 22.995], [0.596, 7.315, 22.705], [5.669, 4.977, 17.989], [6.967, 2.061, 23.003], [2.757, 7.498, 15.227], [2.41, 2.037, 20.862], [3.889, 7.356, 20.644], [8.109, 7.298, 20.321], [5.852, 3.812, 22.711], [4.491, 9.298, 20.611], [1.716, 9.064, 22.993], [0.601, 0.313, 22.704], [0.279, 5.563, 24.521], [5.525, 5.563, 24.524], [9.68, 8.634, 19.816], [2.812, 3.979, 20.415], [9.63, 7.312, 24.098], [8.378, 0.305, 22.517], [4.454, 9.158, 16.538], [8.088, 8.644, 16.06], [1.188, 4.048, 19.254], [9.886, 8.167, 16.489], [3.125, 3.814, 22.514], [9.635, 0.309, 24.097], [8.338, 5.564, 24.471], [8.341, 2.064, 24.472], [0.791, 7.297, 19.777], [3.085, 5.568, 24.467], [10.351, 3.915, 16.899], [6.096, 6.712, 15.835], [6.966, 9.062, 23.001], [3.12, 7.321, 22.512], [0.6, 3.814, 22.705], [3.088, 2.065, 24.466], [4.377, 7.314, 24.096], [5.529, 2.061, 24.524], [4.044, 3.881, 17.13], [9.712, 2.132, 18.81], [8.338, 9.061, 24.474], [4.327, 0.776, 16.914], [4.719, 7.751, 12.239], [9.63, 0.13, 19.11], [9.889, 4.013, 18.682], [9.783, 5.958, 19.75], [0.577, 1.887, 16.274], [0.133, 7.144, 14.775], [1.193, 1.002, 13.394], [7.276, 7.149, 18.513], [3.466, 5.654, 16.526], [0.809, 0.294, 19.873], [9.056, 6.245, 16.674], [2.777, 8.388, 17.168], [9.553, 4.962, 14.842], [6.446, 2.35, 14.135], [1.601, 8.838, 13.154], [6.35, 0.395, 16.204], [4.54, 5.421, 20.588], [3.289, 7.464, 18.717], [7.182, 2.226, 15.833], [4.927, 8.22, 14.066], [7.93, 4.318, 18.704], [4.168, 3.426, 19.134], [10.016, 10.161, 17.395], [9.713, 9.905, 12.999], [7.184, 5.826, 17.17], [6.202, 6.498, 12.697]]}, "structure_after_r2SCAN": {"cell_angstrom": [10.5, 10.5, 30.0], "elements": "O Si Si Si O O O Si O O O Si Si O Si O Si Si Si O Si O O Si O O O Si Si O O O O O Si O O Si O O Si O O O O Si O O Si O O O O Si O Si O O O Si Si O O Si O O O O O O O O Hf O O Hf O O O O Hf O O Hf Hf O Hf O O O Hf O Hf O O O O O Hf O Hf O O O Hf O O Hf O O Hf Hf O O Hf O O O O Hf Hf O O O O Hf O Hf O O Hf O O O Hf O O O Hf O Hf O O Hf Ta Ta Ta O Gd O O O O O O Ta Gd O O O O O Ta O O O O O Ta O", "tags": "11100011111001000110111001011001110001011000001100101011000001110010000121212211121221122211111221212111221211112122221122111122221211222222112111111111111111111111111111", "positions_angstrom": [[4.522, 2.939, 12.533], [3.416, 2.87, 11.366], [6.582, 7.139, 9.479], [1.159, 3.825, 6.265], [6.919, 7.622, 6.281], [6.469, 1.469, 6.502], [10.099, 3.983, 10.112], [9.42, 2.658, 10.785], [7.328, 10.025, 13.701], [7.821, 10.325, 11.18], [3.537, 6.672, 12.925], [8.874, 3.632, 6.59], [10.361, 4.846, 8.766], [5.561, 7.854, 10.494], [3.841, 4.795, 6.069], [1.033, 4.197, 7.852], [7.846, 0.888, 7.179], [7.22, 0.973, 10.24], [4.15, 0.124, 10.315], [4.77, 3.497, 5.67], [7.635, 6.44, 12.124], [9.952, 1.257, 10.158], [4.038, 9.576, 11.553], [8.081, 8.376, 7.164], [1.217, 0.791, 8.502], [8.2, 7.978, 12.222], [1.856, 8.238, 7.682], [1.642, 8.306, 14.535], [0.396, 0.048, 9.644], [8.982, 2.022, 6.884], [10.392, 9.069, 9.134], [8.615, 5.51, 12.98], [1.355, 9.462, 15.686], [5.817, 2.846, 17.008], [2.26, 1.358, 7.399], [3.602, 4.779, 7.668], [3.718, 9.927, 8.892], [8.286, 9.558, 12.505], [2.317, 4.683, 5.476], [7.8, 2.451, 10.695], [4.956, 2.859, 14.068], [7.567, 8.204, 8.724], [1.594, 2.268, 6.25], [10.159, 4.002, 5.639], [4.715, 6.122, 5.747], [6.066, 3.047, 6.553], [1.987, 3.316, 11.995], [5.618, 0.82, 10.21], [0.318, 7.854, 8.158], [0.245, 6.421, 8.931], [1.236, 10.156, 10.964], [8.157, 9.908, 6.623], [3.23, 1.386, 10.772], [4.162, 3.597, 8.61], [9.919, 2.721, 12.329], [0.894, 2.659, 13.002], [7.372, 3.883, 6.028], [3.384, 2.216, 8.211], [7.768, 0.681, 8.765], [3.17, 9.232, 7.516], [5.41, 7.195, 6.757], [3.916, 3.87, 10.177], [7.453, 6.157, 10.478], [0.885, 10.195, 12.522], [5.585, 6.609, 8.272], [2.811, 0.039, 6.622], [4.697, 4.312, 14.839], [9.612, 7.793, 7.037], [8.996, 4.578, 7.913], [4.389, 8.449, 6.825], [5.712, 3.369, 8.125], [0.818, 3.418, 14.424], [4.66, 0.807, 24.008], [7.306, 9.403, 20.834], [6.132, 0.808, 22.623], [3.052, 0.639, 20.112], [3.367, 9.564, 24.38], [8.652, 7.806, 22.428], [4.807, 1.136, 18.978], [7.963, 0.722, 19.087], [6.526, 9.337, 15.338], [8.655, 4.307, 22.429], [2.233, 9.242, 20.74], [4.66, 4.307, 24.01], [7.244, 6.06, 22.914], [2.258, 6.42, 20.774], [4.587, 6.411, 14.768], [6.127, 7.808, 22.62], [0.561, 2.557, 24.431], [0.56, 9.558, 24.433], [6.368, 0.687, 20.221], [7.335, 6.112, 20.835], [6.377, 4.593, 19.882], [9.148, 2.122, 15.705], [6.679, 2.665, 20.708], [3.406, 0.808, 22.422], [5.808, 9.556, 24.436], [4.31, 1.639, 14.903], [9.912, 4.307, 24.011], [2.782, 10.526, 17.773], [1.993, 6.062, 22.908], [3.043, 2.642, 16.992], [7.773, 4.501, 15.959], [1.108, 7.999, 17.781], [1.997, 2.559, 22.907], [0.876, 7.811, 22.618], [5.941, 5.343, 17.987], [7.247, 2.557, 22.916], [3.0, 7.792, 15.239], [2.624, 2.525, 20.816], [4.149, 7.83, 20.576], [8.372, 7.754, 20.248], [6.132, 4.308, 22.623], [4.754, 9.746, 20.546], [1.996, 9.56, 22.906], [0.881, 0.809, 22.617], [0.558, 6.059, 24.433], [5.805, 6.059, 24.436], [9.94, 9.128, 19.793], [3.052, 4.458, 20.36], [9.91, 7.808, 24.01], [8.658, 0.801, 22.43], [4.689, 9.47, 16.519], [8.291, 8.896, 15.999], [1.414, 4.525, 19.235], [10.088, 8.45, 16.434], [3.404, 4.31, 22.426], [9.914, 0.805, 24.009], [8.618, 6.06, 24.384], [8.621, 2.56, 24.385], [1.069, 7.779, 19.755], [3.364, 6.064, 24.379], [10.691, 4.31, 16.821], [6.322, 7.039, 15.789], [7.245, 9.558, 22.913], [3.4, 7.817, 22.424], [0.879, 4.31, 22.618], [3.368, 2.561, 24.379], [4.657, 7.81, 24.008], [5.808, 2.557, 24.436], [4.318, 4.201, 17.145], [10.017, 2.556, 18.633], [8.618, 9.557, 24.386], [4.55, 1.108, 16.886], [4.733, 7.911, 12.232], [9.874, 0.52, 19.027], [10.146, 4.463, 18.575], [10.037, 6.486, 19.724], [0.806, 2.17, 16.402], [0.351, 7.344, 14.78], [1.285, 1.087, 13.276], [7.517, 7.565, 18.463], [3.775, 5.966, 16.526], [1.107, 0.776, 19.672], [9.327, 6.531, 16.714], [2.952, 8.785, 17.092], [9.753, 5.155, 14.798], [6.608, 2.657, 14.086], [1.773, 8.968, 13.104], [6.563, 0.703, 16.187], [4.791, 5.912, 20.507], [3.392, 7.912, 18.715], [7.371, 2.529, 15.784], [5.165, 8.482, 13.986], [8.198, 4.722, 18.724], [4.436, 3.842, 19.156], [10.207, 10.501, 17.308], [9.835, 9.919, 12.854], [7.423, 6.196, 17.134], [6.112, 6.466, 12.764]]}, "run_times": ["melt and quench of 2 cells with the learned potential PET-MAD, 64 runs (170 atoms): 2,797 to 6,468 s each on 4 vCPUs (AMD EPYC, Intel Xeon).", "r²SCAN relaxation in VASP, 127 runs (170 atoms): 1,144 to 11,300 s each on 16 vCPUs (AMD EPYC, Intel Xeon).", "HSE06 single point in VASP, 4 runs (170 atoms): 1,618 to 2,633 s each on 16 vCPUs (AMD EPYC)."]}